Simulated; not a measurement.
{"formula": "Pr2NCl3", "space_group": "Ibam", "property": "elastic stiffness", "method": {"name": "r²SCAN, from the stresses under strains of about 1% with the atoms relaxed, at 0 K", "program": "our DFT code", "known_error": "In our tests of r²SCAN on semiconductors and insulators without moments, the bulk modulus was typically 6% from the measured one (167 crystals), and the shear modulus 4%, mostly too high (57)."}, "notes": ["The constants are the independent ones, in Voigt's notation, with x along a and y in the plane of a and b.", "With 4f held in the core, any softening from those electrons' order or their response to a strain is left out. In our tests on 19 such crystals of trivalent lanthanides, eight of them elements, the bulk modulus was typically 4% from the measured one.", "The remaining notes are on the crystal's structure and ground state.", "Pr is calculated as trivalent, with its 4f electrons held in the core, so their moment and levels are left out. Its PAW file is pslibrary's, regenerated with an added f projector that was set by agreement with VASP.", "The gap in r²SCAN is usually too narrow, but the 4f levels that are left out, above all Pr's and Tb's, can really lie inside a wide gap, and make the real one narrower still."], "structure": {"cell": {"a": 6.882, "b": 13.656, "c": 6.196}, "sites": [["Pr", "8j", 0.1769, 0.0933, 0], ["N", "4a", 0, 0, 0.25], ["Cl", "4b", 0.5, 0, 0.25], ["Cl", "8j", 0.1805, 0.7987, 0]], "relaxed_in": "r²SCAN", "starting_structure": "a calculated one from the Materials Project"}, "values": {"bulk_modulus_GPa": null, "shear_modulus_GPa": null, "young_modulus_GPa": null, "poisson_ratio": null, "elastically_stable": false, "elastic_constants_GPa": {"C11": 76.4, "C12": 34.8, "C13": 19.0, "C22": 90.1, "C23": 32.6, "C33": 106, "C44": -4.3, "C55": 6.4, "C66": 33.9}, "density_g_per_cm3": 4.59}, "ground_state": {"method": "r²SCAN", "program": "our DFT code", "energy_above_hull_meV_per_atom": 0, "magnetic_order_without_4f_moments": "none"}, "notes_on_the_results": {"notes": ["The crystal is mechanically unstable, and has no moduli: the strain ε₄ lowers its energy."]}, "run_times": {"this_property": ["Our DFT code, r²SCAN relaxation in a fixed cell for the elastic constants, 7 runs (12 atoms, 75 k-points): from 10 s (3 steps) to 15 s (5 steps) on 16 vCPUs (AMD EPYC), summing to 85 s."]}}